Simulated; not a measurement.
{"formula": "CaScS2F", "space_group": "P4/nmm", "property": "electric field gradients and quadrupole couplings", "method": {"name": "r²SCAN", "program": "dft", "known_error": "In our tests on 74 crystals, 83 quadrupole couplings of various elements lay typically 10% from the measured ones, and within 25% four times in five, though small ones can be far off."}, "notes": ["The gradients are for atoms at rest. Vzz is the tensor's principal value of largest size. A coupling is the size of eQVzz/h, for the isotope's tabulated quadrupole moment Q (Stone, IAEA, INDC(NDS)-0833, 2021). A site's number counts its element's sites in the structure's order."], "caution": "The crystal's structure or ground state is in some doubt; see the notes after the results.", "values": {"sites": {"Ca": {"Vzz_1e21_V_per_m2": 0.84, "asymmetry": 0.0, "isotope": "43Ca", "quadrupole_coupling_size_MHz": 0.829, "highest_NQR_line_MHz": 0.178}, "Sc": {"Vzz_1e21_V_per_m2": -5.5, "asymmetry": 0.0, "Vzz_axis": "along c (towards a neighbouring S)", "isotope": "45Sc", "quadrupole_coupling_size_MHz": 29.3, "highest_NQR_line_MHz": 6.27}, "S1": {"Vzz_1e21_V_per_m2": -4.24, "asymmetry": 0.0, "isotope": "33S", "quadrupole_coupling_size_MHz": 7.11, "highest_NQR_line_MHz": 3.55}, "S2": {"Vzz_1e21_V_per_m2": -1.6, "asymmetry": 0.0, "isotope": "33S", "quadrupole_coupling_size_MHz": 2.69, "highest_NQR_line_MHz": 1.35}, "F": {"Vzz_1e21_V_per_m2": 1.71, "asymmetry": 0.0}}}, "structure": {"origin_choice": 2, "cell": {"a": 3.747, "c": 13.193}, "sites": [["Ca", "2c", 0.25, 0.25, 0.1031], ["Sc", "2c", 0.25, 0.25, 0.6191], ["S", "2c", 0.25, 0.25, 0.4098], ["S", "2c", 0.25, 0.25, 0.7957], ["F", "2a", 0.75, 0.25, 0]], "relaxed_in": "r²SCAN", "starting_structure": "a calculated one from the Alexandria database"}, "ground_state": {"method": "r²SCAN", "program": "dft", "energy_above_hull_meV_per_atom": 70, "magnetic_order": "none"}, "notes_on_the_results": {"notes": ["The remaining notes are on the crystal's structure and ground state.", "In r²SCAN, a gap as narrow as this crystal's is often half the real one, or less."]}, "run_times": {"this_property": ["r²SCAN single point with electric field gradients (10 atoms, 196 k-points): 9 s on 4 vCPUs (AMD EPYC)."]}}